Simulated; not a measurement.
{"formula": "AuAs3", "space_group": "Pmm2", "property": "Bader charges", "method": {"name": "r²SCAN, with Bader's analysis of the density", "program": "our DFT code", "known_error": "In our tests on over 100 crystals, our DFT code's and VASP's mean charges of an element differed by 0.01 e in the median, and by about 0.3 e at most, in perchlorates, where our DFT code's match a calculation with all the electrons."}, "notes": ["Sites are numbered by element in the order of the structure's list, and are given only where an element's atoms differ by 0.05 e or more.", "A Bader charge is not an oxidation state: in a salt it's usually smaller, and in an alloy it also counts how the atoms share the space.", "Our own script averages the atoms' charges, and gives any maximum of the density on a bond between two like atoms of a non-metal or metalloid to those atoms.", "Electrons between the atoms, as in an electride, count as an atom's unless the density has a maximum there.", "The values leave out spin–orbit coupling."], "values": {"mean_charges_e": {"Au": -0.18, "As": 0.06}, "charges_of_unlike_sites_e": {"As1": 0.06, "As2": 0.12, "As3": 0.0}, "mean_basin_volumes_Å3": {"Au": 21.5, "As": 19.5}}, "structure": {"cell": {"a": 3.667, "b": 5.354, "c": 4.072}, "sites": [["Au", "1a", 0, 0, 0], ["As", "1b", 0, 0.5, 0.0468], ["As", "1c", 0.5, 0, 0.5063], ["As", "1d", 0.5, 0.5, 0.4513]], "relaxed_in": "r²SCAN", "starting_structure": "a calculated one from the Alexandria database"}, "ground_state": {"method": "r²SCAN", "program": "our DFT code", "energy_above_hull_meV_per_atom": 120, "magnetic_order": "none"}, "run_times": {"this_property": ["Our DFT code, r²SCAN single point with Bader charges (4 atoms, 2,574 k-points): 31 s on 4 vCPUs (AMD EPYC)."]}}